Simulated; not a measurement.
{"formula": "SrY2O4", "space_group": "Fd-3m", "property": "point defect", "of": {"defect": "Mg on Y's site"}, "method": {"name": "HSE06 supercell at one k-point, with the atoms held where r²SCAN left them after a search in PBEsol, and corrected for its size", "program": "VASP 6.6.1, with our DFT code for the band gap and the permittivities, and pydefect 0.10.1 for the correction", "known_error": "Only two deep acceptors' levels were checked, which were 0.06 and 0.13 eV deeper than measured; it binds localised holes less deeply than our study in r²SCAN, by up to 2 eV in the widest gaps."}, "notes": ["This Mg has no valence electron left to give once the defect's charge is −1, so at +1 the further holes are on the host's atoms. Only the nearest neighbours are listed, so longer bonds may be left out.", "The remaining notes are on the crystal's structure and ground state.", "The gap in r²SCAN is typically 20 to 30% too narrow, by our tests."], "caution": "Some of these results are doubtful; see the notes after them.", "structure": {"origin_choice": 2, "cell": {"a": 9.78}, "sites": [["Sr", "8a", 0.125, 0.125, 0.125], ["Y", "16d", 0.5, 0.5, 0.5], ["O", "32e", 0.2669, 0.2669, 0.2669]], "relaxed_in": "r²SCAN", "starting_structure": "a calculated one from the Open Quantum Materials Database"}, "values": {"host_band_gap_eV": 5.28, "stable_charges": [1, -1], "further_charges_may_be_stable": true, "transition_levels": [{"charges": "+1/-1", "above_valence_band_eV": 0.82, "below_conduction_band_eV": 4.46}]}, "ground_state": {"method": "r²SCAN", "program": "our DFT code", "energy_above_hull_meV_per_atom": 26, "magnetic_order": "none"}, "notes_on_the_results": {"notes": ["Charges from +3 to −1 were calculated, in a supercell of 56 atoms whose images lie 9.8 Å apart. There, at one mean-value k-point, away from Γ, VASP relaxed 14 defect structures with PBEsol, and then, with r²SCAN, the best at each charge that the defect held. A relaxation stops, often at its first step in the second functional, once it is predicted to gain under 4 meV more in the first or 8 meV in the second, and that gain is counted. One that runs out of steps may have up to 50 meV left. The size correction (after Kumagai and Oba) uses a static permittivity of 13.0.", "VASP then ran HSE06 on three of the defect's structures and on the perfect cell, with the atoms held. Those are the states that were stable in r²SCAN or might become so, and the hybrid hasn't tested any other charge. The valence-band top is the perfect cell's highest level, moved by r²SCAN's step from its k-point to the true top, and the gap of 5.3 eV is HSE06's by our DFT code.", "As the Fermi level rises through the gap, the defect's charge goes from +1 to −1. (+1/−1) lies 0.82 eV above the valence-band top and 4.46 eV below the conduction-band bottom. It takes more than one electron at once, but there the charge 0 lies 0.08 eV higher, so near that a negative U isn't shown.", "Counting from the valence-band top, the study from r²SCAN's energies, in the same gap, has (+1/0) unsettled at 0.29 eV; (0/−1) at 1.17 eV. That study's energy at a charge of 0 isn't plain r²SCAN's, whose self-interaction tends to spread a carrier. The trapped hole's energy is taken from its orbital, as calculated in the same structure without that carrier.", "At a charge of −1, it has 6 O at 2.21 to 2.29 Å, where Y had 6 O at 2.29 Å. At a charge of +1, it has 6 O at 2.02 to 2.47 Å, where Y had 6 O at 2.29 Å, and lies 0.4 Å off the site, and 2 O atoms have moved 0.7 to 0.8 Å towards the defect's site, and two O have formed a bond of 1.55 Å.", "At a charge of +1, HSE06 leaves a force of 0.7 eV/Å, net of any in the perfect cell, on an atom, so that state might gain up to some tenths of an eV by relaxing. With self-interaction taken out, the study in r²SCAN traps a hole 1.17 eV from the valence-band top, at a charge of 0. Methods can differ by half an eV or more on such a carrier, even on one structure.", "HSE06 often makes so wide a gap too narrow, by a few tenths of an eV or, in the widest, by over 2 eV, so levels may lie further from one edge or both than is given, and one just inside the true gap may be missed.", "The remaining notes are on the crystal's structure and ground state.", "The crystal lies 26 meV per atom above another structure of this formula, a measured one (COD 2002282) in space group Pnma."]}, "run_times": {"this_property": ["Our DFT code, r²SCAN single point (14 atoms, 4×4×4 k-mesh): 7 s on 4 vCPUs (AMD EPYC).", "Our DFT code, HSE06 single point with band energies (14 atoms, 3×3×3 k-mesh, bands at 1 k-point): 18 s on 16 vCPUs (AMD EPYC).", "Our DFT code, r²SCAN single point with band energies (14 atoms, 5×5×5 k-mesh, bands at 4 k-points): 9 s on 4 vCPUs (AMD EPYC).", "Our DFT code, r²SCAN DFPT Γ-point phonons, permittivity and Born charges with their ground state (14 atoms, 4×4×4 k-mesh, further k-points of its own for the field's response): 29 s on 16 vCPUs (AMD EPYC).", "pydefect, finite-size charge corrections, 22 runs: 2 to 3 s each on 4 vCPUs, summing to 46 s.", "Its runs, timed or not, include those on the perfect crystal, and the semilocal search for the defect's structures."]}}